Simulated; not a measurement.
{"formula": "Sr2FeAlO6", "space_group": "P4/mmm", "property": "optical response and colour of a metal", "method": {"name": "r²SCAN+U (U = 2.5 eV on Fe)", "program": "dft", "known_error": "In our tests on 21 metals, its reflectance near 633 nm missed the measured one by 4 percentage points in the median, but by 19 to 28 in copper, TiN and AuAl₂, and in an earlier test by 38 in VN."}, "notes": ["The spectrum is that of independent particles, without local fields or spin–orbit coupling. The free electrons' damping isn't calculated, but taken as 0.1 eV. The transitions between bands are smeared by 0.1 eV, and their lifetimes, which would smooth peaks and dips, are left out.", "A reflectance is a flat surface's at normal incidence, and the colour is that of its mirror reflection in daylight. They and ε are means over polarisations. The film is free-standing and has that mean ε, and the sunlight is AM1.5G. The sphere is far smaller than the wavelength, and a value for a range is a mean over photon energy. The dip is the lowest clear local minimum from 390 to 750 nm, and its place is only rough.", "These are the figures of the magnetic order that is given, and can change much with that order. The plasma energy and colour can be far off if the moments are false.", "The lowest plasmon is taken as the first energy at which ε₁ rises through zero with an ε₂ under 2, or under 5 if that zero is sharp. The strongest peak of energy loss can lie far higher.", "The remaining notes are on the crystal's structure and ground state.", "r²SCAN+U can choose the wrong magnetic order, or give one to a crystal that really has none."], "caution": "The crystal's structure or ground state is in some doubt; see the notes after the results.", "values": {"unscreened_plasma_energy_of_free_electrons_eV": 2.93, "least_unscreened_plasma_energy_over_polarisations_eV": 1.82, "polarisation_of_plasmon_and_onset": "across c", "lowest_plasmon_eV": 3.9, "interband_onset_eV": null, "width_of_clear_window_above_plasmon_eV": 0.0, "reflectance_percent": {"450 nm": 31, "550 nm": 23, "633 nm": 17, "650 nm": 17}, "permittivity_at_633_nm": {"ε1": 3.6, "ε2": 3.1}, "dip_in_reflectance": {"wavelength_nm": 740, "reflectance_percent": 17}, "interband_ε2": {"0.5 eV": 3.9, "0.75 eV": 4.2, "1 eV": 6.0, "1.25 eV": 3.5, "1.5 eV": 2.8, "2 eV": 3.1, "3 eV": 6.0, "5 eV": 0.83}, "colour_CIELAB": {"L*": 54, "a*": -2, "b*": -13, "C*": 13}, "sunlight_absorbed_by_an_opaque_piece_percent": 67, "daylight_through_a_10_nm_film_percent": 64, "width_of_hyperbolic_range_eV": 0.02, "absorption_of_a_small_sphere_in_water_um2_per_um3": {"400 to 700 nm": 20, "700 to 1350 nm": 18}, "mean_interband_ε2_from_800_to_2500_nm": 4.2}, "structure": {"cell": {"a": 3.811, "c": 7.618}, "sites": [["Sr", "2g", 0, 0, 0.2532], ["Fe", "1c", 0.5, 0.5, 0], ["Al", "1d", 0.5, 0.5, 0.5], ["O", "2e", 0, 0.5, 0.5], ["O", "2f", 0, 0.5, 0], ["O", "2h", 0.5, 0.5, 0.2433]], "relaxed_in": "r²SCAN+U (U = 2.5 eV on Fe)", "starting_structure": "a calculated one, made by putting other elements into a structure from the Materials Project or the Crystallography Open Database and relaxing it with the learned potential PET-OMat"}, "ground_state": {"method": "r²SCAN+U", "program": "dft", "energy_above_hull_meV_per_atom": 42, "magnetic_order": "ferromagnetic"}, "notes_on_the_results": {"notes": ["The free electrons' plasma energy is 2.93 eV (3.4 across c and 1.8 along c). The plasmon is given for light polarised across c, where the crystal conducts best. That polarisation's ε₁ first rises through zero at 1.54 eV, but with an ε₂ of 2.3 that is too damped to count as a plasmon. With such a loss a zero counts only if its width is under a fifth of its energy, and this one's width is 0.41 eV. The lowest zero that is sharp, or has little loss, is the plasmon at 3.90 eV. By axis, the lowest plasmons are: 3.90 eV (a zero at 1.54 eV is too damped) across c and none under 8 eV (a zero at 0.60 eV is too damped) along c.", "Up to 8 eV, the mean ε₂ of the transitions between bands has local peaks of 5.9 at 1.0 eV, 7.3 at 2.8 eV and 1.7 at 6.4 eV. For light polarised across c, the ε₂ of the transitions between bands is already over 1 at 0.3 eV, the lowest energy that is looked at, so no onset is given. But it falls under 1 higher up. Counting only energies below 5 eV, it stays there longest from 4.03 eV, and that stretch ends at 5.94 eV. It is over 1 at the plasmon, so no clear window, in which it would stay under 1, opens there.", "At 633 nm, depending on the polarisation, it reflects 16% across c and 19% along c, a contrast of 4 points by the unrounded values.", "Between 0.5 and 5 eV, a small sphere of it in water absorbs with its most prominent peak at 3.32 eV, where its cross-section for each volume is 56 μm² per μm³ and ε is −0.54 + 3.5i for the polarisation that absorbs most. The sphere's plasmon needs ε₁ near −3.5 and a small ε₂.", "From 0.60 eV to 1.53 eV, ε₁ is negative for one polarisation and positive for another, and that is the widest of several such stretches. But to count as hyperbolic it has to be larger in size than ε₂ in both, and no such range is 0.05 eV wide. Within that stretch it comes nearest at 1.27 eV, where ε is −3.6 + 3.5i across c and 4.6 + 4.6i along c.", "The remaining notes are on the crystal's structure and ground state.", "The crystal comes out as a metal with its U, which suits insulators: a U favours moments, and an order of charges or orbitals that would open a gap can be missed."]}, "run_times": {"this_property": ["r²SCAN+U single point with independent-particle optics (10 atoms, 784 k-points, 52 empty bands, spin-polarised): 70 min on 4 vCPUs (AMD EPYC)."]}}